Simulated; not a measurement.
{"formula": "Tc(SeO3)2", "space_group": "P2_1/c", "property": "band gap", "method": {"name": "HSE06, without phonons or spin–orbit coupling", "program": "dft", "known_error": "In our one test on a magnet of a 4d or 5d metal HSE06's gap was about 2 eV wider than the measured one, and in 44 magnetic insulators of 3d metals it missed by 0.7 eV on average."}, "notes": ["Whether the gap is direct is judged in the zone of the magnetic cell, which is twice as large as the crystal's primitive cell and folds its bands.", "Excitations within a partly filled d shell can absorb light far below this gap.", "The remaining notes are on the crystal's structure and ground state.", "r²SCAN can choose the wrong magnetic order, or give one to a crystal that really has none."], "values": {"band_gap_eV": 3.04, "gap_type": "indirect", "least_direct_gap_eV": 3.07}, "structure": {"cell": {"a": 5.265, "b": 7.145, "c": 9.184, "beta": 124.1}, "sites": [["Tc", "2a", 0, 0, 0], ["Se", "4e", 0.3115, 0.1748, 0.7991], ["O", "4e", 0.1979, 0.0968, 0.2452], ["O", "4e", 0.303, 0.7123, 0.5928], ["O", "4e", 0.2874, 0.1612, 0.9786]], "relaxed_in": "r²SCAN", "starting_structure": "a guess, made by putting other elements into another crystal's structure, and relaxing or resizing it with learned potentials"}, "ground_state": {"method": "r²SCAN", "program": "dft", "energy_above_hull_meV_per_atom": 0, "band_gap_eV": 1.72, "magnetic_order": "antiferromagnetic"}, "run_times": {"this_property": ["HSE06 single point with band energies (36 atoms, 18 k-points, bands at 7 k-points, spin-polarised): 1.8 min on 32 vCPUs (Intel Xeon)."]}}